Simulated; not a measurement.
{"formula": "Gd3CuO6", "space_group": "P-1", "property": "electronic permittivity and Born charges", "method": {"name": "HSE06 perturbation theory, with the ions held, on the structure from r²SCAN, in its magnetic order", "program": "dft", "known_error": "In our tests of HSE06 on 15 magnetic insulators, beside four in which it gave no value or didn't finish, the electronic permittivity was typically 6% from the measured one, and no crystal's mean error was much over 10%, except in two compounds of Eu, whose values were 20 and 51% too high."}, "notes": ["The indices and the reflectance, at normal incidence, hold well below the gap and above the vibrations, and the polarisability is by Clausius and Mossotti's relation. A single permittivity is a mean over directions, and the single index and the reflectance follow from the mean electronic permittivity. The principal indices are listed lowest first, and the birefringence is their spread.", "Tensors have x along a and y in the plane of a and b, and a Born tensor is that of the atom at its site's listed position, with a row for each direction of the field. An element's sites are numbered in the structure's order.", "The structure's stability wasn't tested in HSE06.", "The remaining notes are on the crystal's structure and ground state.", "r²SCAN can choose the wrong magnetic order, or give one to a crystal that really has none."], "caution": "Some of these results are doubtful; see the notes after them.", "structure": {"cell": {"a": 3.682, "b": 5.452, "c": 6.823, "alpha": 91.61, "beta": 102.54, "gamma": 91.09}, "sites": [["Gd", "1a", 0, 0, 0], ["Gd", "2i", 0.3907, 0.4716, 0.728], ["Cu", "1b", 0, 0, 0.5], ["O", "2i", 0.1238, 0.796, 0.308], ["O", "2i", 0.1424, 0.2782, 0.3778], ["O", "2i", 0.4861, 0.7436, 0.9848]], "relaxed_in": "r²SCAN", "starting_structure": "a calculated one, made by putting other elements into a structure from the Materials Project or the Crystallography Open Database and relaxing it with the learned potential PET-OMat"}, "values": {"electronic_permittivity": 4.71, "refractive_index": 2.17, "principal_refractive_indices": [1.96, 2.206, 2.331], "birefringence": 0.371, "reflectance_below_the_gap": 0.136, "electronic_polarisability_Å3_per_formula_unit": 17.6, "electronic_permittivity_tensor": [[4.18, 0.14, -0.48], [0.14, 5.42, 0.01], [-0.48, 0.01, 4.55]], "born_charges_e": [{"site": "Gd1", "mean": 4.01, "tensor": [[4.4, 0.21, -0.51], [0.01, 3.32, -0.27], [-0.01, -0.6, 4.31]]}, {"site": "Gd2", "mean": 4.09, "tensor": [[3.62, -0.04, 0.16], [0.09, 4.75, 0.06], [0.09, 0.27, 3.91]]}, {"site": "Cu", "mean": 1.78, "tensor": [[1.08, 0.08, -0.51], [0.06, 2.68, 0.29], [-0.69, 0.29, 1.57]]}, {"site": "O1", "mean": -2.17, "tensor": [[-2.02, 0.23, 0.22], [0.36, -2.33, -0.55], [0.25, -0.33, -2.15]]}, {"site": "O2", "mean": -2.13, "tensor": [[-1.9, -0.37, -0.1], [-0.56, -2.71, 0.59], [-0.02, 0.36, -1.79]]}, {"site": "O3", "mean": -2.68, "tensor": [[-2.44, 0.03, 0.23], [0.08, -2.71, -0.11], [0.03, -0.14, -2.91]]}]}, "ground_state": {"method": "r²SCAN", "program": "dft", "energy_above_hull_meV_per_atom": 14, "magnetic_order": "antiferromagnetic"}, "notes_on_the_results": {"notes": ["Where the gap without exact exchange is narrow or closed, as it is here, HSE06's electronic permittivity can be far off.", "The remaining notes are on the crystal's structure and ground state.", "At its size, the gap in r²SCAN is typically 20 to 40% too narrow, by our tests, and can be under half the real one."]}, "run_times": {"this_property": ["HSE06 single point (20 atoms, 36 k-points, spin-polarised): 83 s on 16 vCPUs (Intel Xeon).", "HSE06 DFPT permittivity and Born charges with their ground state (20 atoms, 36 k-points, spin-polarised): 40 min on 32 vCPUs (AMD EPYC).", "Together these used 22 vCPU-hours."]}}